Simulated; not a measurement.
{"property": "formation energy and charge levels of a defect in a 2D semiconductor or insulator", "host": "monolayer GeSe (puckered)", "formula": "GeSe", "defect": "P on a site of Se", "symbol": "P_Se", "series": ["Atoms on a site of Se, in monolayer GeSe, with what is put in changing", "Monolayers with P on the site of an anion, with the host changing"], "method": "Plane-wave PAW DFT in our DFT code, on a free-standing monolayer that repeats only in its plane, with no symmetry and no vibrations. r²SCAN+rVV10 made 73 rough relaxations in a cell of 48 sites at one k-point, from different sites, remade bonds, random moves and net spins, and from the lowest neutral shapes among 120 relaxations in the learned potential PET-MAD and in another. r²SCAN+rVV10 relaxed the lowest few at each charge in the main cell of 100 sites at Γ, and HSE06, which has no dispersion here, relaxed the lowest few of those, and each charge's shape at the next. r²SCAN+rVV10 also tried HSE06's lowest. rev-vdW-DF2 relaxed only r²SCAN+rVV10's lowest, or failing that HSE06's. Each of these three functionals has its own lattice, which is held. Forces were brought under 0.025 eV/Å. The charges from −2 to +2 were tried. The screened hybrid is a single point on HSE06's structure. It is r²SCAN with a share of exact exchange that follows the sheet's calculated screening, from 8% at short range to 100% at long range. Spin–orbit coupling is only in the values that name it, which are single points with any moment along the normal. Each listed charge's lowest state in the main cell was tested by our DFT code's search for lower electronic states. A charged cell is corrected to a lone defect by our own form of the dielectric-slab correction (after Komsa and others, Phys. Rev. X 4, 031044), with r²SCAN+rVV10's static polarisabilities and the far atoms' potentials.", "lab_check_and_known_error": "This kind missed its lab check for levels, sites and ionisation energies, and passed it for the type of doping. The levels were measured by tunnelling in Mo and W dichalcogenides on substrates, while these sheets are free, and are themselves uncertain by 0.1 to 0.35 eV. With spin–orbit shifts added, HSE06's one-electron levels missed 21 measured depths by 0.30 eV on average (14% of the gap, against a mark of 10%), mostly by being shallower, and ordered 87% of clearly different pairs rightly. Its charge transition levels missed 12 by 0.29 eV (15%), the screened hybrid's by 0.27 (14%), and both ordered only 55% rightly. HSE06 had the measured type of doping in 24 of 26 cases, and the site, shape or spin in 10 of 14, some of them measured on thicker crystals, and two hosts' ionisation energies missed by 3% on average. Before doubtful measurements were set aside those were 25 of 29, 10 of 15 and, for three hosts, 6%. No formation energy was checked against a measurement. In r²SCAN+rVV10, and mostly in Mo and W dichalcogenides, a cell about twice as large moved formation energies and levels by 0.02 eV on average (under 1% of the mean energy or gap), though a shallow carrier's can move by 0.2. In that functional VASP repeated 49 formation energies to 0.02 eV on average (0.7% of their mean size), and 99 levels to under 0.01 eV (0.3% of the gap). In 59 cases from across this kind, a search with three times the starts found an HSE06 state that was over 0.1 eV lower (4% of a typical gap) at 10 of 195 charges, by up to 0.85 eV, though at none in a Mo or W dichalcogenide.", "definitions": "A defect counts as named while its guests stay near their sites and no other atom leaves its own by most of a bond. Other defects of the same atoms, such as swaps, weren't searched in full. Charge transition levels are thermodynamic, between the lowest shapes and spins found at each charge, and include the weakly screened energy of charging a sheet in vacuum. Of the band gaps, only the screened hybrid's and G₀W₀'s have that energy too, so a level just beyond another method's edge (a negative depth) can be inside a free sheet's gap. The screened hybrid's depths can be a few tenths of an eV too large, as its gap is mostly wider than G₀W₀'s and lacks spin–orbit coupling. A substrate or a dielectric would narrow the gap, and make donors and acceptors shallower. A carrier spreads over the cell if its mean weight on the outer half of the atoms is over 60% of that on all. A charge that is only such a carrier isn't counted, and a method that doesn't hold a charge has no value for its levels. A defect that is positive at mid-gap acts as a donor, and one that is negative as an acceptor, while a neutral one may still be a deep trap. There two charges are given where a level lies within 0.1 eV, and a neutral defect's spread carrier counts as given up. The screening length is 2π times the in-plane polarisability. One-electron levels are Kohn–Sham eigenvalues above that method's valence band, aligned by the far atoms with no charge correction. They're among the ten bands on either side of the last filled one, less those that spread over the cell. Without spin or spin–orbit coupling each holds two electrons. HSE06's solid reservoirs have r²SCAN+rVV10's cells, which are scaled to its own minimum unless they hold layers, chains or molecules. In a limit that is rich in one of the host's elements, the monolayer sets the other's, and no further compound is considered. A method in which the monolayer is unstable against its elements has no such limits. Heights count from the bent sheet, and nearest atoms are in Å from the defect's middle, with z along the normal. Moments are Hirshfeld's. A small v is a vacancy.", "notes": ["At the charge +2, r²SCAN+rVV10 didn't hold a further hole at the defect.", "At the charge -2, r²SCAN+rVV10 didn't hold a further electron at the defect."], "host_values": {"lattice_constants_Å": {"HSE06": [3.798, 4.605], "r²SCAN+rVV10": [3.765, 4.633], "rev-vdW-DF2": [3.96, 4.285]}, "bonds_in_HSE06_Å": {"Ge–Se": [2.52, 2.57]}, "band_gap_eV": {"HSE06": 1.91, "screened hybrid": 2.65, "r²SCAN+rVV10": 1.61, "rev-vdW-DF2": 1.19, "r²SCAN+rVV10 with spin–orbit coupling": 1.57, "G₀W₀ from r²SCAN, on HSE06's structure": 2.65}, "valence_band_from_the_vacuum_eV": {"HSE06": -5.12, "screened hybrid": -5.51, "r²SCAN+rVV10": -4.99, "rev-vdW-DF2": -4.71, "r²SCAN+rVV10 with spin–orbit coupling": -4.97}, "static_screening_length_in_r²SCAN+rVV10_Å": 46.0, "carriers_trapped_by_the_perfect_sheet": {"about": "In the same cells and methods, the sheet with no defect was searched for a pair of holes or of electrons that traps itself, from joined atoms and broken bonds, and in HSE06 for a single carrier, from a few distortions. A positive depth means that they are lower trapped than in the band, and a negative one that the state is metastable. No barrier to trapping was calculated, and none of this was checked against a measurement.", "states": [{"carriers": "an electron", "structure_in_HSE06": "No bond is made or broken. The largest moment is 0.23 μB, on Ge.", "transition": "(0/-1)", "below_the_conduction_band_eV": {"HSE06": -0.34, "screened hybrid": 0.04}}, {"carriers": "two electrons", "structure_in_HSE06": "Of the host's atoms, these have drawn together: Ge–Ge from 3.94 to 2.61 Å, Ge–Se from 3.45 to 2.61 Å and Ge–Se from 3.45 to 2.74 Å. Of the host's atoms, these have drawn apart: Ge–Se from 2.57 to 3.12 Å, Ge–Se from 2.57 to 3.16 Å and Ge–Se from 2.57 to 3.47 Å. The sheet bends by 0.3 Å across the cell.", "transition": "(0/-2)", "below_the_conduction_band_eV": {"HSE06": -0.17, "screened hybrid": 0.22, "r²SCAN+rVV10": -0.33}}]}, "formation_energy_eV_per_formula_unit": {"HSE06": -0.36, "r²SCAN+rVV10": -0.17, "rev-vdW-DF2": -0.29}}, "formation_energy_when_neutral_eV": {"caution": "Some of these results are doubtful; see the notes after them.", "from black P and solid Se (P3_121)": {"HSE06": 1.59, "r²SCAN+rVV10": 1.45, "rev-vdW-DF2": 1.22}, "on the two limits": "They are lower bounds, since a guest's own compounds with the host's elements may form first, which can raise them by several eV.", "Ge-rich, with P from black P": {"HSE06": 1.23, "r²SCAN+rVV10": 1.28, "rev-vdW-DF2": 0.92}, "Se-rich, with P from black P": {"HSE06": 1.59, "r²SCAN+rVV10": 1.45, "rev-vdW-DF2": 1.22}, "notes_on_the_results": {"caution": ["In rev-vdW-DF2 a carrier spreads over the cell, unlike in HSE06."]}}, "charge_with_the_Fermi_level_at_mid_gap": {"HSE06": "-1", "screened hybrid": "-1", "r²SCAN+rVV10": "-1", "rev-vdW-DF2": "-1"}, "charges_stable_within_the_gap": {"HSE06": [0, -1], "screened hybrid": [1, 0, -1]}, "charge_transition_levels": [{"transition": "(+1/0)", "caution": "Some of these results are doubtful; see the notes after them.", "from_the_vacuum_eV": {"HSE06": -5.17, "screened hybrid": -5.28, "r²SCAN+rVV10": -5.08, "r²SCAN+rVV10 with spin–orbit coupling": -5.08}, "above_the_valence_band_eV": {"HSE06": -0.05, "screened hybrid": 0.24, "r²SCAN+rVV10": -0.1, "r²SCAN+rVV10 with spin–orbit coupling": -0.11}, "below_the_conduction_band_eV": {"HSE06": 1.96, "screened hybrid": 2.42, "r²SCAN+rVV10": 1.7, "r²SCAN+rVV10 with spin–orbit coupling": 1.68}, "notes_on_the_results": {"caution": ["The defect overlaps its images, so this value depends on the cell's size. In r²SCAN+rVV10 it moves by -0.25 eV from Γ to the zone's boundary."]}}, {"transition": "(0/-1)", "caution": "Some of these results are doubtful; see the notes after them.", "from_the_vacuum_eV": {"HSE06": -4.51, "screened hybrid": -4.54, "r²SCAN+rVV10": -4.45, "rev-vdW-DF2": -4.34, "r²SCAN+rVV10 with spin–orbit coupling": -4.45}, "above_the_valence_band_eV": {"HSE06": 0.61, "screened hybrid": 0.98, "r²SCAN+rVV10": 0.54, "rev-vdW-DF2": 0.37, "r²SCAN+rVV10 with spin–orbit coupling": 0.52}, "below_the_conduction_band_eV": {"HSE06": 1.3, "screened hybrid": 1.68, "r²SCAN+rVV10": 1.07, "rev-vdW-DF2": 0.82, "r²SCAN+rVV10 with spin–orbit coupling": 1.04}, "notes_on_the_results": {"caution": ["In rev-vdW-DF2 a carrier spreads over the cell, unlike in HSE06."]}}], "agreement_of_the_methods": "HSE06, r²SCAN+rVV10 and rev-vdW-DF2 agree on the sign of the formation energy from the elements, and span 0.37 eV, or 23% of the largest. HSE06, screened hybrid, r²SCAN+rVV10 and rev-vdW-DF2 agree on its charge at mid-gap. From the vacuum, the 3 functionals' (+1/0) levels span 0.20 eV, or 10% of HSE06's gap. From the vacuum, the 4 functionals' (0/-1) levels span 0.20 eV, or 10% of HSE06's gap.", "states": [{"charge": 1, "method": "HSE06", "net_spin_μB": 0, "structure": "One P lies 0.38 Å inwards and 0.32 Å sideways from a site of Se, with 3 Ge at 2.40 and 2.48 (×2) Å. The sheet bends by 0.5 Å across the cell.", "Bader_charges_e": ["P -0.74"], "one_electron_levels_in_the_gap_eV": {"HSE06": ["0.44: empty, 47% on Se, 37% on Ge, 15% on P"], "r²SCAN+rVV10 with spin–orbit coupling": ["0.25 (×2): empty"]}, "charge_correction_eV": 0.53, "nearest_atoms": ["P 0.00 0.00 0.42", "Ge -1.72 1.64 1.13", "Ge 1.72 1.64 1.12", "Ge 0.00 -0.30 -1.96", "Ge 1.79 -2.29 0.57", "Ge -1.79 -2.29 0.57", "Se -1.85 2.62 -1.22", "Se 1.85 2.62 -1.22", "Se -1.93 -2.00 -1.87", "Se 1.93 -2.00 -1.88", "Se 3.73 0.11 0.83", "Se -3.73 0.11 0.84"], "next_states_found": [{"higher_by_eV": {"HSE06": 0.14}, "net_spin_μB": 0, "structure": "One P lies 0.08 Å outwards and 0.18 Å sideways from a site of Se, with 3 Ge at 2.19 and 2.49 (×2) Å. The sheet bends by 0.2 Å across the cell."}]}, {"charge": 0, "method": "HSE06", "net_spin_μB": 1, "structure": "One P lies 0.31 Å inwards and 0.21 Å sideways from a site of Se, with 3 Ge at 2.38 and 2.45 (×2) Å. The sheet bends by 0.2 Å across the cell.", "largest_moments_μB": ["P 0.31", "Ge 0.09", "Ge 0.06", "Ge 0.06"], "Bader_charges_e": ["P -0.76"], "one_electron_levels_in_the_gap_eV": {"HSE06": ["0.55: down, empty, 37% on Ge, 37% on Se, 26% on P"], "r²SCAN+rVV10 with spin–orbit coupling": ["0.31: empty"]}, "nearest_atoms": ["P 0.00 0.00 0.68", "Ge 1.76 1.61 1.25", "Ge -1.76 1.61 1.25", "Ge 0.00 -0.46 -1.66", "Ge 1.83 -2.50 0.90", "Ge -1.83 -2.50 0.90", "Se 1.88 2.49 -1.14", "Se -1.87 2.49 -1.14", "Se 1.93 -2.14 -1.57", "Se -1.93 -2.14 -1.57", "Se -3.78 0.05 0.99", "Se 3.78 0.05 0.99"]}, {"charge": -1, "method": "HSE06", "net_spin_μB": 0, "structure": "One P lies 0.09 Å inwards and 0.23 Å sideways from a site of Se, with 3 Ge at 2.38 and 2.42 (×2) Å.", "Bader_charges_e": ["P -0.89"], "one_electron_levels_in_the_gap_eV": {"HSE06": [], "r²SCAN+rVV10 with spin–orbit coupling": ["0.03 (×2): filled"]}, "charge_correction_eV": 0.59, "nearest_atoms": ["P 0.00 0.00 1.00", "Ge -1.73 1.68 1.25", "Ge 1.73 1.68 1.25", "Ge 0.00 -0.34 -1.35", "Ge 1.87 -2.51 1.12", "Ge -1.87 -2.51 1.13", "Se 1.93 -2.13 -1.35", "Se -1.93 -2.13 -1.35", "Se -1.89 2.47 -1.20", "Se 1.89 2.47 -1.20", "Se 3.79 0.11 1.08", "Se -3.79 0.11 1.08"]}], "lowest_neutral_shapes_of_the_search": [{"method": "r²SCAN+rVV10, roughly, in the small cell", "above_the_lowest_eV": 0.0, "net_spin_μB": 1, "structure": "One P lies 0.12 Å inwards from a site of Se, with 3 Ge at 2.31 and 2.43 (×2) Å."}, {"method": "r²SCAN+rVV10, roughly, in the small cell", "above_the_lowest_eV": 0.68, "net_spin_μB": 1, "structure": "One Ge lies 1.20 Å inwards and 1.06 Å sideways from a site of Ge, with 1 P at 2.30 Å, 2 Se at 2.33 and 2.49 Å and 1 Ge at 2.67 Å. One P lies 0.26 Å outwards and 0.18 Å sideways from a site of Se, with 3 Ge at 2.30 and 2.38 (×2) Å. Those two sites are 2.53 Å apart. Of the host's atoms, these have drawn apart: Ge–Se from 2.52 to 3.96 Å. The sheet bends by 0.2 Å across the cell."}, {"method": "r²SCAN+rVV10, roughly, in the small cell", "above_the_lowest_eV": 0.8, "net_spin_μB": 1, "structure": "One Ge lies 0.86 Å inwards and 1.38 Å sideways from a site of Se, with 2 Se at 2.34 and 2.51 Å, 1 P at 2.35 Å and 1 Ge at 2.60 Å. From it, that site's other neighbours are 1 Ge at 3.83 Å. One Se lies 1.08 Å outwards and 0.72 Å sideways from a site of Se, with 2 Ge at 2.34 and 2.46 Å. One P lies 0.46 Å inwards and 0.31 Å sideways from a site of Se, with 3 Ge at 2.35, 2.37 and 2.40 Å. A site of Ge is empty. The sheet bends by 0.3 Å across the cell."}], "run_times": ["r²SCAN+rVV10 single point in our DFT code (48 atoms): 20 s on 4 vCPUs (AMD EPYC).", "r²SCAN+rVV10 rough relaxations of the search, up to eight in turn, in our DFT code, 17 runs (48 atoms): 45 to 3,361 s each on 4 vCPUs (AMD EPYC, Intel Xeon).", "relaxations with a learned potential, and not DFT (48 atoms): 5 s on one shared H100.", "relaxations with the learned potential PET-MAD, and not DFT (48 atoms): 71 s on 16 vCPUs (AMD EPYC).", "r²SCAN+rVV10 single point in our DFT code, 5 runs (100 atoms): 39 to 371 s each on 16 vCPUs (AMD EPYC, Intel Xeon).", "r²SCAN+rVV10 relaxation in our DFT code, 11 runs (100 atoms): 83 to 1,046 s each on 16 vCPUs (AMD EPYC, AMD EPYC 9755, Intel Xeon, Intel Xeon 6975P-C).", "HSE06 single point in our DFT code (100 atoms): 10 s on one H200.", "HSE06 relaxation in our DFT code, 7 runs (100 atoms): 16 to 50 s each on one H100.", "HSE06 search for a lower electronic state in our DFT code, 3 runs (100 atoms): 33 to 45 s each on one H100.", "r²SCAN+rVV10 search for a lower electronic state in our DFT code, 3 runs (100 atoms): 446 to 715 s each on 16 vCPUs (Intel Xeon).", "screened hybrid single point in our DFT code (100 atoms): 30 s on one H200.", "screened hybrid single point with a search for a lower electronic state in our DFT code, 3 runs (100 atoms): 48 to 106 s each on one H100.", "rev-vdW-DF2 single point in our DFT code (100 atoms): 35 s on 16 vCPUs (AMD EPYC).", "rev-vdW-DF2 relaxation with a search for a lower electronic state in our DFT code, 3 runs (100 atoms): 82 to 419 s each on 16 vCPUs (AMD EPYC, Intel Xeon).", "r²SCAN+rVV10 spin–orbit single point in our DFT code (100 atoms): 13 s on one H200.", "r²SCAN+rVV10 spin–orbit single point with a search for a lower electronic state in our DFT code, 3 runs (100 atoms): 16 to 34 s each on one H100."]}